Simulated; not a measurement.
{"formula": "Y2Ir5B2", "space_group": "R-3m", "property": "relaxed structure and formation energy", "method": {"name": "r²SCAN", "program": "dft", "known_error": "On alloys and other crystals with few anions or none in our tests, it missed measured formation enthalpies by 0.05 eV per atom and volumes by 1.5% on average. Its competing phases and elements may have used any of our builds. Put on one zero, their energies agreed within 0.13 meV per atom in nine of ten, but about one magnetic run in fifty ended in another state."}, "notes": ["A learned potential took the relaxation's first steps, and DFT finished it. No distortion of lower symmetry was looked for, except any that an order of spins or orbitals brings, so the crystal may be unstable against one.", "The values with spin–orbit coupling rest on a further run, with no atom moved. All the others leave it out.", "The hull is built from a list of measured and predicted phases of these elements, in the same method. Most of those were relaxed by a learned potential and then loosely by DFT, which in a few left the potential's cell as it was.", "In our tests the cohesive energies of 22 transition metals missed by 0.4 eV per atom on average, and a compound carries its elements' errors in proportion.", "The states at the Fermi level are averaged over about 0.1 eV.", "A label such as Y1 counts that element's sites, in the structure's order.", "The formation energy is relative to hcp Y (ferromagnetic in r²SCAN, unlike the real metal; the moments lower that metal by about 40 meV per Y atom), fcc Ir and α-rhombohedral B.", "Our list of phases has no other structure of this formula, so none was compared."], "values": {"formation_energy_eV_per_atom": -0.815, "energy_above_hull_meV_per_atom": 0, "cohesive_energy_eV_per_atom": 7.06, "band_gap_eV": 0.0, "states_at_fermi_level_per_eV_per_atom": 0.34, "unenhanced_sommerfeld_coefficient_mJ_per_K2_per_mol_of_atoms": 0.81, "density_g_per_cm3": 14.31, "volume_Å3_per_atom": 14.96, "magnetic_order": "none", "formation_energy_with_spin_orbit_eV_per_atom": -0.806, "band_gap_with_spin_orbit_eV": 0.0, "states_at_fermi_level_with_spin_orbit_per_eV_per_atom": 0.33, "dimensions_of_bonding": 3, "is_polar": false, "nearest_neighbours_Å": {"Ir–B": 2.15, "Ir–Ir": 2.68, "Y–Ir": 3.09}, "neighbours": {"Y1": "12 Ir (3 at 3.13, 3 at 3.17 and 6 at 3.23 Å) and 4 Y (1 at 3.22 and 3 at 3.28 Å)", "Y2": "12 Ir (6 at 3.09 and 6 at 3.14 Å), 6 B at 3.14 Å and 2 Y at 3.14 and 3.22 Å", "Ir1": "6 Ir at 2.71 Å and 6 Y at 3.17 Å [icosahedron]", "Ir2": "4 B (2 at 2.21 and 2 at 2.22 Å), 6 Ir (4 at 2.72 and 2 at 3.04 Å) and 4 Y at 3.14 Å", "Ir3": "2 B at 2.15 and 2.17 Å (93° apart), 6 Ir at 2.68 to 3.04 Å and 5 Y (2 at 3.09, 1 at 3.13 and 2 at 3.23 Å)", "B1 and B2": "6 Ir at 2.15 to 2.22 Å and 3 Y at 3.14 Å"}, "lowest_mixture_of_other_formulas": [{"formula": "Y3Ir8B6", "space_group": "Fmmm", "share_of_atoms": 0.567, "formation_energy_eV_per_atom": -0.811, "structure_is_by_analogy": true}, {"formula": "YIr2", "space_group": "Fd-3m", "share_of_atoms": 0.233, "formation_energy_eV_per_atom": -0.872, "structure_is_from": "the Materials Project"}, {"formula": "Y2Ir6B", "space_group": "Fm-3m", "share_of_atoms": 0.2, "formation_energy_eV_per_atom": -0.708, "structure_is_from": "OQMD"}], "energy_above_that_mixture_meV_per_atom": -11}, "structure": {"cell": {"a": 5.433, "c": 31.605}, "sites": [["Y", "6c", 0, 0, 0.3483], ["Y", "6c", 0, 0, 0.4503], ["Ir", "3a", 0, 0, 0], ["Ir", "9d", 0.5, 0, 0.5], ["Ir", "18h", 0.1643, 0.8357, 0.9296], ["B", "6c", 0, 0, 0.1175], ["B", "6c", 0, 0, 0.2163]], "relaxed_in": "r²SCAN", "before_relaxation": {"source": "a guess, made by putting other elements into another crystal's structure, and relaxing or resizing it with learned potentials", "space_group": "R-3m", "cell": {"a": 5.485, "c": 31.102}, "sites": [["Y", "6c", 0, 0, 0.3487], ["Y", "6c", 0, 0, 0.4496], ["Ir", "3a", 0, 0, 0], ["Ir", "9d", 0.5, 0, 0.5], ["Ir", "18h", 0.1644, 0.8356, 0.9288], ["B", "6c", 0, 0, 0.1169], ["B", "6c", 0, 0, 0.2166]]}}, "notes_on_the_results": {"notes": ["The relaxed crystal is itself among the listed phases, one built by analogy with a form of Ce₂Ir₅B₂.", "No lower state came from starting with parallel or opposed spins."]}, "run_times": {"relaxation_and_ground_state": ["The learned potential PET-MAD, first guess at the structure, which DFT may not use (18 atoms): 13 s on 4 vCPUs (AMD EPYC).", "r²SCAN single point, 3 runs (18 atoms): from 16 s (200 k-points, light settings) to 21 s (49 k-points, spin-polarised) on 4 vCPUs (Intel Xeon), summing to 54 s.", "r²SCAN single point, 7 runs: from 7 s (18 atoms, 196 k-points, spin-polarised, light settings) to 28 s (36 atoms, 100 k-points, spin-polarised, light settings) on 16 vCPUs (AMD EPYC), summing to 1.8 min.", "r²SCAN relaxation (18 atoms, 196 k-points, 5 steps): 13 s on 16 vCPUs (AMD EPYC).", "r²SCAN single point with band energies (18 atoms, 196 k-points, bands at 98 k-points): 9 s on 16 vCPUs (AMD EPYC).", "r²SCAN single point with density of states (18 atoms, 81 k-points, 648-point k-mesh for the density of states): 8 s on 16 vCPUs (AMD EPYC).", "r²SCAN+SOC single point with density of states (18 atoms, 81 k-points, 648-point k-mesh for the density of states): 20 s on 16 vCPUs (AMD EPYC).", "Together these used 46 vCPU-minutes."]}}